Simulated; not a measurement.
{"formula": "CdSe", "space_group": "P6_3mc", "property": "relaxed structure and ground state", "method": {"name": "PBEsol", "program": "dft", "in_general": "The crystal is relaxed with density functional theory in a plane-wave PAW code, using PBEsol, a GGA functional, with spin. DFT starts from a learned potential's guess (PET-MAD or PET-OMat) where that lies near the starting structure, and from the starting structure too where the guess goes far. A few collinear magnetic orders are tried wherever a moment survives, and the relaxation keeps the starting symmetry unless such an order lowers it. All this is at 0 K, for perfectly ordered crystals, without zero-point energy, spin–orbit coupling, a Hubbard U or long-range dispersion forces."}, "structure": {"cell": {"a": 4.303, "c": 7.021}, "sites": [["Cd", "2b", "1/3", "2/3", 0], ["Se", "2b", "1/3", "2/3", 0.3758]], "relaxed_in": "PBEsol", "starting_structure": "a measured one from the Crystallography Open Database", "before_relaxation": {"space_group": "P6_3mc", "cell": {"a": 4.299, "c": 7.01}, "sites": [["Cd", "2b", "1/3", "2/3", 0], ["Se", "2b", "1/3", "2/3", 0.3768]]}}, "values": {"volume_Å3_per_atom": 28.15, "density_g_per_cm3": 5.65, "formation_energy_eV_per_atom": -0.571, "band_gap_eV": 0.54, "least_direct_gap_eV": 0.54, "magnetic_order": "none"}, "measured": ["Measured at an unlisted temperature: a = 4.299 Å and c = 7.010 Å (Freeman et al., Acta Crystallographica A, 1977; COD 9016056). The relaxed volume is 0.3% larger. In the measured cell, the relaxed fractional coordinates put every atom within 0.01 Å of its measured place."], "notes_on_the_results": {"notes": ["Relaxed CdSe: space group P6_3mc, 4 atoms in the primitive cell, 28.15 Å³ per atom, 5.65 g/cm³", "Neighbours: Cd has 4 Se (3 at 2.63 and 1 at 2.64 Å) [CdSe₄ tetrahedron]. Se has 4 Cd (3 at 2.63 and 1 at 2.64 Å).", "Formation energy: −0.571 eV per atom, from hcp Cd (space group P6_3/mmc) and trigonal Se (space group P3_121).", "Magnetism: no moments survive from a start with parallel spins.", "Band gap (PBEsol): 0.54 eV, direct, at Γ."]}, "run_times": {"this_calculation": ["PBEsol single point, 3 runs (4 atoms): from 5 s (600 k-points) to 6 s (108 k-points, spin-polarised) on 4 vCPUs (Intel Xeon), summing to 16 s.", "PBEsol relaxation (4 atoms, 196 k-points, 4 steps): 9 s on 4 vCPUs (Intel Xeon).", "PBEsol single point with band energies, 2 runs (4 atoms, 245 k-points): 3 s (bands at 3 k-points) and 8 s (bands at 112 k-points) on 4 vCPUs (Intel Xeon).", "Together these used 2.4 vCPU-minutes."]}}